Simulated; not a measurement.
{"formula": "La2Pt4BiSb3", "space_group": "P-4m2", "property": "electric field gradients and quadrupole couplings", "method": {"name": "r²SCAN", "program": "dft", "known_error": "These runs use's own PAW data, which differ from the ground state's."}, "notes": ["Spin–orbit coupling is left out, which can move the gradients at and beside Pt, Bi and Sb. In our tests it moved some heavy elements' by next to nothing, and Bi's in Bi₂Se₃ by over half."], "structure": {"cell": {"a": 4.725, "c": 10.538}, "sites": [["La", "2g", 0, 0.5, 0.2309], ["Pt", "1a", 0, 0, 0], ["Pt", "1b", 0.5, 0.5, 0], ["Pt", "2g", 0, 0.5, 0.6311], ["Bi", "1c", 0.5, 0.5, 0.5], ["Sb", "1d", 0, 0, 0.5], ["Sb", "2g", 0, 0.5, 0.8761]], "relaxed_in": "r²SCAN", "starting_structure": "a calculated one from the Alexandria database"}, "values": {"sites": {"La": {"Vzz_1e21_V_per_m2": 1.6, "asymmetry": 0.44, "isotope": "139La", "quadrupole_coupling_size_MHz": 7.98, "highest_NQR_line_MHz": 1.68}, "Pt1": {"Vzz_1e21_V_per_m2": -11.2, "asymmetry": 0.0}, "Pt2": {"Vzz_1e21_V_per_m2": -9.91, "asymmetry": 0.0}, "Pt3": {"Vzz_1e21_V_per_m2": -6.66, "asymmetry": 0.38}, "Bi": {"Vzz_1e21_V_per_m2": -32.4, "asymmetry": 0.0, "Vzz_axis": "along c", "isotope": "209Bi", "quadrupole_coupling_size_MHz": 330, "highest_NQR_line_MHz": 55.1}, "Sb1": {"Vzz_1e21_V_per_m2": -10.2, "asymmetry": 0.0, "isotope": "121Sb", "quadrupole_coupling_size_MHz": 134, "highest_NQR_line_MHz": 40.3}, "Sb2": {"Vzz_1e21_V_per_m2": -1.63, "asymmetry": 0.31, "isotope": "121Sb", "quadrupole_coupling_size_MHz": 21.4, "highest_NQR_line_MHz": 6.31}}}, "ground_state": {"method": "r²SCAN", "program": "dft", "energy_above_hull_meV_per_atom": 50, "magnetic_order": "none"}, "notes_on_the_results": {"notes": ["The gradients are for atoms at rest. Vzz is the tensor's principal value of largest size. A coupling is the size of eQVzz/h, for the isotope's tabulated quadrupole moment Q (Stone, IAEA, INDC(NDS)-0833, 2021, and for Bi arXiv:2503.19488). A site's number counts its element's sites in the structure's order.", "By Löwdin's projections in the DFT code, Bi's p orbital along the axis of Vzz holds 1.21 electrons, and the two across it 1.02 each on average. These counts move charge from anions to cations, so they compare only between sites with like neighbours, and to about 0.03 electron. In our tests an imbalance of under 0.2 electron followed the gradient poorly.", "The gradient at Pt1, Pt2 and Pt3 is what is left of large parts that cancel.", "At La, Pt1, Pt2, Pt3, Sb1 and Sb2, a coarser mesh of k-points may change the gradient by up to a quarter, or by 0.04 × 10²¹ V/m² where it is small.", "We haven't compared a gradient at Pt1, Pt2 and Pt3 with measurement, so the known error doesn't cover it."]}, "run_times": {"this_property": ["r²SCAN single point with electric field gradients (10 atoms, 1,690 k-points): 75 s on 4 vCPUs (Intel Xeon).", "r²SCAN single point with electric field gradients on a coarser k-mesh as a check (10 atoms, 768 k-points): 54 s on 4 vCPUs (Intel Xeon).", "r²SCAN single point (10 atoms, 384 k-points): 48 s on 4 vCPUs (AMD EPYC).", "Together these used 12 vCPU-minutes."]}}